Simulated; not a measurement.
{"property": "core-level binding energies and their shifts (XPS)", "surface": "bare Co(0001)", "species": "benzotriazole (benzotriazole), adsorbed whole. 4 of its C are each bonded to 1 Co of the surface; 1 of its N is bonded to 2 Co of the surface; 1 of its N is bonded to 1 Co of the surface; 1 of its C is bonded to 2 Co of the surface.", "structure_from": "r²SCAN+rVV10 in our DFT code relaxed it, after a search with a learned potential. It's the lowest structure found in which the adsorbate stays whole, and its reactions, which may lead lower, weren't searched for. In that functional it lies at -1.91 eV from the clean slab and the free adsorbate.", "series": ["Core levels after adsorption of aromatic rings on bare Co(0001), changing the ring", "Core levels after adsorption of benzotriazole on the close-packed faces of bare metals, changing the metal", "Core levels after adsorption of benzotriazole on the metals, nitrides and oxides that meet in selective deposition, changing the surface"], "slab": "The slab was cut from the bulk crystal, with 4 atomic layers. The lowest 2 are held at the bulk's places. Here its cell has 64 Co, 6 C, 3 N and 5 H in all, on 0.84 nm², which makes 1.19 of the added species per nm².", "definition": "A binding energy is the energy that takes one electron out of that atom's core shell, with the other electrons relaxed and the nuclei held, as in the main line of an X-ray photoelectron spectrum (XPS). It counts from the Fermi level. For a shift from a gas, the clean face's work function is added. A shift is this line less the other, so that a positive one is a higher binding energy. Its initial-state part is the change in the depth of the shell's Kohn–Sham level without a hole, and its final-state part is the rest, which is negative where the hole is better screened. Satellites, multiplets and vibrations are left out.", "method": "Plane-wave PAW DFT in VASP 6.6.1, in r²SCAN, RPBE and PBEsol, all on that one structure, with a cutoff of 450 eV, real-space projectors, Gaussian smearing of 0.15 eV, a shifted 3×3 mesh, and the Coulomb kernel cut off across the vacuum. The PAW files are Co, C, N_GW and H. Each energy is the difference of two self-consistent total energies, with and without the hole (ΔSCF). The hole is spherical and has no spin, and the rest of the core is frozen. The runs are spin-polarised, with a free moment. The electron goes to the Fermi level. Our own classical correction, for a charge and its mirror image with the calculated dipole, takes out the repulsion of the hole's periodic images. Charges are Bader's, from critic2, and count the hole's own. They're only a rough guide to a shift, since a hole makes its atom's basin swell, and the border between two atoms of one element moves easily. So a species' gain of Bader electrons overstates what the hole draws from the slab, most of all where its atom is bonded to the surface. A bond here is a distance within about 0.4 Å of the sum of two covalent radii.", "scale": "The calculation gives only differences, so each functional is made to match one measured line of each element, which no shift depends on: N 1s at 405.52 eV in NH3 gas (as given by Jana and Herbert, 2023); C 1s at 290.84 eV in CH4 gas (as given by Wang and Chong, 2025); Co 2p3/2 at 778.06 eV from the Fermi level in CoTe₂ (as given by Shelke et al., 2025).", "known_errors": "Our lab check was on faces of metals, clean and with atoms or small molecules. r²SCAN missed 19 measured shifts of the substrate's own top atoms by 0.07 eV on average, or 20% of their mean size (RPBE by 0.06 eV and PBEsol by 0.06 eV), and by 0.1 at most, and had the right sign in 15 of the 15 of 0.2 eV or more. It missed 34 binding energies by 0.20 eV on average, or 0.05% (RPBE by 0.26 eV and PBEsol by 0.27 eV), and by 0.7 at most. In a change of those from one species or surface to another it missed by 0.29 eV, or 23% of the changes' mean size. That met our own marks. It had no case like this one, with such a species on this sort of substrate, so these values' errors may be larger. The scale of Co is set in a metallic crystal, and carries over to other materials less well. On such scales r²SCAN's binding energies of gases were off from measurements by -0.1 to +0.1 eV for Sn, -1.2 to -0.3 eV for Ti, -1.1 to -0.3 eV for Cr, +0.3 to +0.4 eV for Fe and +0.2 to +0.9 eV for Co (at most 0.3%), and no other element was tested. A distance between such a line and another element's has that error too, and shifts between like compounds should be surer. On the molecules by which we chose the PAW files, r²SCAN's shifts differed on average from those of all-electron PySCF, whose whole core relaxes, by 0.04 eV for N (1%; 8 molecules; 0.02 eV in the final-state part alone), 0.05 eV for C (1%; 10 molecules; 0.03 eV in the final-state part alone) and 0.04 eV for Co (5%; 2 molecules; 0.17 eV in the final-state part alone). In tests on Al, Cu or Ru, a line moved by 0.02 eV on average and 0.07 at most with the holes twice as far apart, at the same coverage (6 holes, in PBEsol); by 0.01 eV on average and 0.02 at most with a finer k-mesh (6 holes, in PBEsol); by 0.04 eV on average and 0.14 at most with a cutoff of 600 eV and exact projectors (6 holes, in r²SCAN). At the top of a tall species the holes' distance moved one by 0.11 eV. No thicker slab of a metal was tested. No shift of a surface species from a free molecule was checked against measurements, and such a one also has the error of the face's vacuum level. The lines are for this coverage, and include the field of the species in the other cells. In three PBEsol tests outside metals, a quarter of the coverage moved a line by 0.14 to 0.37 eV, or 14 to 27% of the species' change to the vacuum level. A line also depends on its structure: bonds 0.02 Å shorter moved one molecule's Hf 4f by 0.22 eV.", "substrate": {"about": "Its own lines are of a hole in a supercell of 36 atoms of the bulk crystal, at the slab's calculated lattice. The scales' crystals have lattices of their own, so even a pure metal's line can differ a little from the one that sets its scale.", "binding_energy_eV": {"Co 2p3/2": {"r²SCAN": 778.42, "RPBE": 778.29, "PBEsol": 778.35}}, "clean_face's_work_function_eV": {"r²SCAN": 5.01, "RPBE": 4.78, "PBEsol": 5.1}, "work_function_with_the_species_in_r²SCAN_eV": 3.64}, "lines": [{"line": "N 1s", "atom": "N1", "which_is": "N in benzotriazole, bonded to N and C, and to 2 Co of the surface", "atoms_like_it_with_itself": 1, "bond_lengths_ang": {"N": [1.36], "C": [1.38], "surface Co": [2.08, 2.34]}, "height_over_the_clean_face's_outermost_heavy_atom_ang": 1.8, "binding_energy_eV": {"r²SCAN": 399.56, "RPBE": 399.5, "PBEsol": 399.66}, "shifts": [{"from": "free benzotriazole's N bonded to N and C", "eV": {"r²SCAN": -0.61, "RPBE": -0.76, "PBEsol": -0.49}, "initial-state_part_in_r²SCAN_eV": 2.78, "final-state_part_in_r²SCAN_eV": -3.39}], "in_r²SCAN": {"bader_charge_without_and_with_the_hole_e": [-0.74, -0.87], "species'_gain_of_bader_electrons_with_the_hole": 0.9, "correction_for_the_hole's_images_already_included_eV": 0.0}}, {"line": "C 1s", "atom": "C2", "which_is": "C in benzotriazole, bonded to H and 2 C, and to 2 Co of the surface", "atoms_like_it_with_itself": 1, "bond_lengths_ang": {"H": [1.1], "C": [1.44, 1.44], "surface Co": [2.19, 2.35]}, "height_over_the_clean_face's_outermost_heavy_atom_ang": 1.9, "binding_energy_eV": {"r²SCAN": 284.85, "RPBE": 284.86, "PBEsol": 284.95}, "shifts": [{"from": "free benzotriazole's C bonded to H and 2 C (the one at 290.57 eV in r²SCAN, 1.38 and 1.40 Å from its heavy neighbours)", "eV": {"r²SCAN": -0.7, "RPBE": -0.8, "PBEsol": -0.59}, "initial-state_part_in_r²SCAN_eV": 2.13, "final-state_part_in_r²SCAN_eV": -2.83}], "in_r²SCAN": {"bader_charge_without_and_with_the_hole_e": [-0.14, -1.23], "species'_gain_of_bader_electrons_with_the_hole": 0.88, "correction_for_the_hole's_images_already_included_eV": 0.0}}, {"line": "N 1s", "atom": "N3", "which_is": "N in benzotriazole, bonded to 2 N, and to Co of the surface", "atoms_like_it_with_itself": 1, "bond_lengths_ang": {"N": [1.36, 1.4], "surface Co": [2.09]}, "height_over_the_clean_face's_outermost_heavy_atom_ang": 2.1, "binding_energy_eV": {"r²SCAN": 399.33, "RPBE": 399.44, "PBEsol": 399.63}, "shifts": [{"from": "free benzotriazole's N bonded to 2 N", "eV": {"r²SCAN": -1.81, "RPBE": -1.78, "PBEsol": -1.49}, "initial-state_part_in_r²SCAN_eV": 1.61, "final-state_part_in_r²SCAN_eV": -3.42}], "in_r²SCAN": {"bader_charge_without_and_with_the_hole_e": [-0.19, -0.46], "species'_gain_of_bader_electrons_with_the_hole": 0.96, "moment_without_and_with_the_hole_muB": [-0.11, 0.04], "correction_for_the_hole's_images_already_included_eV": 0.0}}, {"line": "C 1s", "atom": "C4", "which_is": "C in benzotriazole, bonded to N and 2 C, and to Co of the surface", "atoms_like_it_with_itself": 1, "bond_lengths_ang": {"N": [1.38], "C": [1.41, 1.44], "surface Co": [2.09]}, "height_over_the_clean_face's_outermost_heavy_atom_ang": 2.0, "binding_energy_eV": {"r²SCAN": 285.42, "RPBE": 285.37, "PBEsol": 285.5}, "shifts": [{"from": "free benzotriazole's C bonded to N and 2 C (the one at 291.17 eV in r²SCAN, 1.38, 1.40 and 1.41 Å from its heavy neighbours)", "eV": {"r²SCAN": -0.74, "RPBE": -0.88, "PBEsol": -0.68}, "initial-state_part_in_r²SCAN_eV": 2.14, "final-state_part_in_r²SCAN_eV": -2.88}], "in_r²SCAN": {"bader_charge_without_and_with_the_hole_e": [0.26, -0.88], "species'_gain_of_bader_electrons_with_the_hole": 0.89, "correction_for_the_hole's_images_already_included_eV": 0.0}}, {"line": "C 1s", "atom": "C5", "which_is": "C in benzotriazole, bonded to H and 2 C, and to Co of the surface", "atoms_like_it_with_itself": 3, "bond_lengths_ang": {"H": [1.08], "C": [1.42, 1.44], "surface Co": [2.12]}, "height_over_the_clean_face's_outermost_heavy_atom_ang": 2.3, "binding_energy_eV": {"r²SCAN": 284.59, "RPBE": 284.64, "PBEsol": 284.73}, "shifts": [{"from": "free benzotriazole's C bonded to H and 2 C (the one at 290.77 eV in r²SCAN, 1.38 and 1.39 Å from its heavy neighbours)", "eV": {"RPBE": -1.23, "PBEsol": -1.02}, "initial-state_part_in_r²SCAN_eV": 1.65, "final-state_part_in_r²SCAN_eV": -2.82}], "in_r²SCAN": {"bader_charge_without_and_with_the_hole_e": [-0.08, -1.22], "species'_gain_of_bader_electrons_with_the_hole": 0.9, "range_of_the_like_atoms'_initial-state_shifts_from_this_one_eV": [-0.16, 0.2], "correction_for_the_hole's_images_already_included_eV": -0.01}}, {"line": "N 1s", "atom": "N6", "which_is": "N in benzotriazole, bonded to H, C and N", "atoms_like_it_with_itself": 1, "bond_lengths_ang": {"H": [1.02], "C": [1.36], "N": [1.4]}, "height_over_the_clean_face's_outermost_heavy_atom_ang": 2.5, "binding_energy_eV": {"r²SCAN": 400.42, "RPBE": 400.38, "PBEsol": 400.45}, "shifts": [{"from": "free benzotriazole's N bonded to H, C and N", "eV": {"r²SCAN": -1.49, "RPBE": -1.63, "PBEsol": -1.42}, "initial-state_part_in_r²SCAN_eV": 1.45, "final-state_part_in_r²SCAN_eV": -2.94}], "in_r²SCAN": {"bader_charge_without_and_with_the_hole_e": [-0.91, -1.01], "species'_gain_of_bader_electrons_with_the_hole": 0.87, "correction_for_the_hole's_images_already_included_eV": 0.0}}, {"line": "C 1s", "atom": "C7", "which_is": "C in benzotriazole, bonded to N and 2 C", "atoms_like_it_with_itself": 1, "bond_lengths_ang": {"N": [1.36], "C": [1.41, 1.42]}, "height_over_the_clean_face's_outermost_heavy_atom_ang": 2.3, "binding_energy_eV": {"r²SCAN": 285.96, "RPBE": 285.77, "PBEsol": 285.89}, "shifts": [{"from": "free benzotriazole's C bonded to N and 2 C (the one at 291.79 eV in r²SCAN, 1.36, 1.39 and 1.41 Å from its heavy neighbours)", "eV": {"r²SCAN": -0.82, "RPBE": -1.08, "PBEsol": -0.88}, "initial-state_part_in_r²SCAN_eV": 2.09, "final-state_part_in_r²SCAN_eV": -2.91}], "in_r²SCAN": {"bader_charge_without_and_with_the_hole_e": [0.41, -0.81], "species'_gain_of_bader_electrons_with_the_hole": 0.87, "correction_for_the_hole's_images_already_included_eV": 0.0}}, {"line": "Co 2p3/2", "atom": "Co8", "which_is": "surface Co bonded to 9 Co, and to 2 C of the species", "atoms_like_it_with_itself": 2, "bond_lengths_ang": {"Co": "2.42 to 2.59", "species C": [2.12, 2.25]}, "height_over_the_clean_face's_outermost_heavy_atom_ang": 0.2, "doubt": "The atom has a moment, so its measured line is split by the hole's spin, and this is only about the mean of those parts.", "binding_energy_eV": {"r²SCAN": 778.3, "RPBE": 778.15, "PBEsol": 778.2}, "shifts": [{"from": "the substrate's own line", "eV": {"r²SCAN": -0.12, "RPBE": -0.14, "PBEsol": -0.15}, "initial-state_part_in_r²SCAN_eV": -0.22, "final-state_part_in_r²SCAN_eV": 0.1}], "in_r²SCAN": {"bader_charge_without_and_with_the_hole_e": [0.09, 0.0], "moment_without_and_with_the_hole_muB": [1.61, 0.38], "range_of_the_like_atoms'_initial-state_shifts_from_this_one_eV": [0.0, 0.09], "correction_for_the_hole's_images_already_included_eV": 0.0}}, {"line": "Co 2p3/2", "atom": "Co9", "which_is": "surface Co bonded to 9 Co, and to C and N of the species", "atoms_like_it_with_itself": 1, "bond_lengths_ang": {"Co": "2.34 to 2.56", "species C": [2.09], "species N": [2.34]}, "height_over_the_clean_face's_outermost_heavy_atom_ang": -0.1, "doubt": "The atom has a moment, so its measured line is split by the hole's spin, and this is only about the mean of those parts.", "binding_energy_eV": {"r²SCAN": 778.22, "RPBE": 778.06, "PBEsol": 778.11}, "shifts": [{"from": "the substrate's own line", "eV": {"r²SCAN": -0.2, "RPBE": -0.24, "PBEsol": -0.24}, "initial-state_part_in_r²SCAN_eV": -0.14, "final-state_part_in_r²SCAN_eV": -0.06}], "in_r²SCAN": {"bader_charge_without_and_with_the_hole_e": [0.13, 0.0], "moment_without_and_with_the_hole_muB": [1.77, 0.43], "correction_for_the_hole's_images_already_included_eV": 0.0}}, {"line": "Co 2p3/2", "atom": "Co10", "which_is": "surface Co bonded to 9 Co, and to N of the species", "atoms_like_it_with_itself": 2, "bond_lengths_ang": {"Co": "2.43 to 2.53", "species N": [2.08]}, "height_over_the_clean_face's_outermost_heavy_atom_ang": 0.2, "doubt": "The atom has a moment, so its measured line is split by the hole's spin, and this is only about the mean of those parts.", "binding_energy_eV": {"r²SCAN": 778.34, "RPBE": 778.14, "PBEsol": 778.2}, "shifts": [{"from": "the substrate's own line", "eV": {"r²SCAN": -0.07, "RPBE": -0.15, "PBEsol": -0.15}, "initial-state_part_in_r²SCAN_eV": -0.14, "final-state_part_in_r²SCAN_eV": 0.07}], "in_r²SCAN": {"bader_charge_without_and_with_the_hole_e": [0.15, 0.03], "moment_without_and_with_the_hole_muB": [1.85, 0.53], "correction_for_the_hole's_images_already_included_eV": 0.0}}, {"line": "Co 2p3/2", "atom": "Co11", "which_is": "surface Co bonded to 9 Co, and to C of the species", "atoms_like_it_with_itself": 1, "bond_lengths_ang": {"Co": "2.38 to 2.53", "species C": [2.35]}, "height_over_the_clean_face's_outermost_heavy_atom_ang": 0.0, "doubt": "The atom has a moment, so its measured line is split by the hole's spin, and this is only about the mean of those parts.", "binding_energy_eV": {"r²SCAN": 778.31, "RPBE": 778.11, "PBEsol": 778.16}, "shifts": [{"from": "the substrate's own line", "eV": {"r²SCAN": -0.1, "RPBE": -0.19, "PBEsol": -0.19}, "initial-state_part_in_r²SCAN_eV": -0.11, "final-state_part_in_r²SCAN_eV": 0.01}], "in_r²SCAN": {"bader_charge_without_and_with_the_hole_e": [0.04, -0.06], "moment_without_and_with_the_hole_muB": [1.83, 0.48], "correction_for_the_hole's_images_already_included_eV": 0.0}}], "agreement_of_the_functionals": {"shifts_whose_sign_they_agree_on": 10, "shifts_whose_sign_they_disagree_on": 0, "other_shifts_within_0.1_eV_of_zero_in_one_or_more": 1, "their_mean_span": "0.18 eV, or 25% of the shifts' mean size"}, "clean_face's_top_atoms'_binding_energies_in_r²SCAN_eV": ["Co bonded to 9 Co, 0.0 Å deep: 778.28", "Co bonded to 12 Co, 1.9 Å deep: 778.47"], "structure": {"about": "In Å, with z along the outward normal. The atoms with lines are numbered, and the rest of the species and the slab's nearest atoms follow.", "cell_ang": [[9.853, 0.0, 0.0], [-4.927, 8.533, 0.0], [0.0, 0.0, 19.0]], "atoms": ["N1 0.00 0.00 0.00", "C2 -1.18 2.25 0.07", "N3 1.25 -0.45 0.31", "C4 -0.05 1.36 0.20", "C5 1.59 3.20 0.51", "N6 1.96 0.68 0.73", "C7 1.26 1.82 0.52", "Co8 1.53 3.54 -1.59", "Co9 0.21 1.39 -1.88", "Co10 -1.00 -0.78 -1.65", "Co11 -2.30 1.39 -1.81", "C -0.89 3.64 0.29", "C 0.48 4.10 0.33", "H -1.66 4.29 0.70", "H 0.64 5.14 0.60", "H 2.53 3.56 0.92", "H 2.97 0.59 0.68", "H -2.16 1.86 0.36", "Co -1.06 3.52 -1.72", "Co 1.53 -0.80 -1.73", "Co 0.24 -0.08 -3.70", "Co -1.01 2.09 -3.76", "Co 1.45 2.12 -3.73", "Co -3.47 2.08 -3.76", "Co -2.21 -0.06 -3.72", "Co -4.70 1.36 -1.84", "Co 3.94 3.50 -1.84", "Co -2.21 -2.88 -1.85", "Co -3.46 -0.76 -1.83", "Co -3.50 3.52 -1.88", "Co 0.26 5.65 -1.80", "Co 0.23 -2.92 -1.85", "Co 2.73 1.37 -1.89", "Co -1.00 -2.17 -3.74", "Co 2.67 4.21 -3.73", "Co 0.23 4.19 -3.68", "Co -2.22 5.64 -1.87", "Co -5.89 -0.78 -1.87", "Co -4.69 -0.05 -3.77", "Co -2.22 4.20 -3.76", "Co 2.68 -0.06 -3.76", "Co -3.46 6.35 -3.75"]}, "run_times": ["the ground state of a slab in VASP, in PBEsol and then RPBE and then r²SCAN (78 atoms): 5,715 s on 16 vCPUs (AMD EPYC).", "a core hole of a slab in VASP, in PBEsol and then RPBE and then r²SCAN, 11 runs (78 atoms): 3,292 to 8,766 s each on 16 vCPUs (AMD EPYC, Intel Xeon)."]}